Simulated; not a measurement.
{"material": "amorphous Hf₂La₂O₇ on 4H-SiC", "family": "amorphous insulators on GaN and silicon carbide", "design": {"channel": "4H-SiC", "host": "Hf", "guest": "La", "share": 0.5, "nitrogen": 0}, "what": "one periodic stack of amorphous Hf₂La₂O₇ and 4H-SiC(0001), with two interfaces", "formula": "Hf16La16C120H24O68Si120", "method": "Quenched from the melt with the learned potential PET-MAD, and partly relaxed in r²SCAN with the channel's inner planes held. The barriers use this stack's line-up, HSE06 edges for the channel, and dielectric-dependent PBE0 edges for the vibrating glass. The channel is two mirrored halves, whose backs are capped with hydrogen and face each other across a gap.", "check_against_measurements": {"summary": "Barriers for holes were compared with 18 photoemission values from three groups, mostly of simple oxides on GaN. A change of insulator within one group's values was 0.63 eV off, against 1.03 eV for predicting no change, but among the metal oxides alone it was hardly better than predicting no change. Barriers for electrons failed the same check (1.6 eV off, no better than no change), and oxynitrides, the interface's own dipole and the other properties are unchecked.", "properties": {"barrier for holes": {"bar": "missed, with an error in a change of 0.63 eV, where 0.5 was allowed and predicting no change gives 1.03", "least_change_taken_as_resolved": "0.65 eV"}}, "failed": {"barrier for electrons": "an error in a change of 1.63 eV, against a bar of 0.50 and 1.60 for predicting no change"}}, "known_limit": "Against 12 measured cases on GaN and SiC, ten of this method's conduction edges were within about 0.8 eV, as often high as low. MgO's was about 3 eV too low, and that of an oxide of Al and Ti 1.5 eV too high. So a change in the barrier for electrons between insulators was no better than predicting none.", "caveats": ["By our own rule, a cell is partly crystallised if its cations' strongest Bragg peak is over half a perfect crystal's. Glassy ones have 0.15 to 0.4 of it, and some lie between.", "The hybrid's gaps of these glasses can miss those of real films by about 2 eV either way. Silica's is 9.9 eV against a measured 8.9 (Afanas'ev and Stesmans, 2000), and MgO's barriers on GaN are 2.3 eV for holes and 0.1 for electrons, against a measured 1.2 and 2.8 (Supardan and colleagues, 2019)."], "against_photoemission": "This very pair wasn't compared. In the check's Al₂Hf₂O₇ on 4H-SiC, the insulator's conduction edge over the channel's valence edge is 0.24 eV below one group's measured value, and the barrier for holes is 1.01 eV above one group's measured value. In the check's HfO₂ on 4H-SiC, the insulator's conduction edge over the channel's valence edge is 0.23 eV above one group's measured value, and the barrier for holes is 0.57 eV above one group's measured value. This design may miss by another amount.", "quench_ps": 13.8, "partly_crystallised": false, "strongest_bragg_peak_of_the_cations": 0.377, "barriers_ev": {"electrons": 0.785, "holes": 1.84}, "r2scan_gap_at_one_k_point_ev": 2.908, "largest_force_left_ev_angstrom": 0.047, "structure_from_learned_potential": {"lattice_angstrom": [[9.228, 5.328, 0.0], [-9.228, 5.328, 0.0], [0.0, 0.0, 44.856]], "sites_fractional": [["Si", 0.9996, 0.498, 0.6113], ["Si", 0.1605, 0.8304, 0.6106], ["Si", 0.9979, 0.9998, 0.6113], ["Si", 0.1625, 0.3301, 0.6105], ["Si", 0.3316, 0.6681, 0.6098], ["Si", 0.3303, 0.1666, 0.6099], ["Si", 0.4983, 0.5019, 0.6116], ["Si", 0.6631, 0.8338, 0.6108], ["Si", 0.4955, 0.0008, 0.6097], ["Si", 0.6657, 0.3356, 0.611], ["Si", 0.8295, 0.6679, 0.612], ["Si", 0.8283, 0.1661, 0.6111], ["C", 0.1641, 0.6655, 0.5969], ["C", 0.3288, 0.9985, 0.5966], ["C", 0.1645, 0.1661, 0.5965], ["C", 0.3307, 0.4998, 0.5973], ["C", 0.4977, 0.8346, 0.5968], ["C", 0.4986, 0.3351, 0.5974], ["C", 0.6641, 0.6675, 0.5972], ["C", 0.8301, 0.9999, 0.5974], ["C", 0.6629, 0.1672, 0.5968], ["C", 0.8337, 0.5021, 0.598], ["C", 0.9958, 0.832, 0.5972], ["C", 0.9966, 0.3314, 0.597], ["Si", 0.1659, 0.6662, 0.5547], ["Si", 0.3324, 0.9997, 0.5546], ["Si", 0.1661, 0.1665, 0.5546], ["Si", 0.333, 0.4998, 0.5549], ["Si", 0.4998, 0.8336, 0.5545], ["Si", 0.4999, 0.3338, 0.555], ["Si", 0.6665, 0.6669, 0.555], ["Si", 0.8328, 0.9999, 0.5551], ["Si", 0.6661, 0.1669, 0.5547], ["Si", 0.8336, 0.5006, 0.5552], ["Si", 0.9989, 0.8329, 0.555], ["Si", 0.9993, 0.3329, 0.5548], ["C", 0.1667, 0.5, 0.5409], ["C", 0.3333, 0.8333, 0.5409], ["C", 0.1667, 1.0, 0.5409], ["C", 0.3333, 0.3333, 0.5409], ["C", 0.5, 0.6667, 0.5409], ["C", 0.5, 0.1667, 0.5409], ["C", 0.6667, 0.5, 0.5409], ["C", 0.8333, 0.8333, 0.5409], ["C", 0.6667, 1.0, 0.5409], ["C", 0.8333, 0.3333, 0.5409], ["C", 0.0, 0.6667, 0.5409], ["C", 0.0, 0.1667, 0.5409], ["Si", 0.1667, 0.5, 0.4987], ["Si", 0.3333, 0.8333, 0.4987], ["Si", 0.1667, 1.0, 0.4987], ["Si", 0.3333, 0.3333, 0.4987], ["Si", 0.5, 0.6667, 0.4987], ["Si", 0.5, 0.1667, 0.4987], ["Si", 0.6667, 0.5, 0.4987], ["Si", 0.8333, 0.8333, 0.4987], ["Si", 0.6667, 1.0, 0.4987], ["Si", 0.8333, 0.3333, 0.4987], ["Si", 0.0, 0.6667, 0.4987], ["Si", 0.0, 0.1667, 0.4987], ["C", 0.1667, 0.6667, 0.4846], ["C", 0.3333, 0.0, 0.4846], ["C", 0.1667, 0.1667, 0.4846], ["C", 0.3333, 0.5, 0.4846], ["C", 0.5, 0.8333, 0.4846], ["C", 0.5, 0.3333, 0.4846], ["C", 0.6667, 0.6667, 0.4846], ["C", 0.8333, 0.0, 0.4846], ["C", 0.6667, 0.1667, 0.4846], ["C", 0.8333, 0.5, 0.4846], ["C", 0.0, 0.8333, 0.4846], ["C", 0.0, 0.3333, 0.4846], ["Si", 0.1667, 0.6667, 0.4425], ["Si", 0.3333, 0.0, 0.4425], ["Si", 0.1667, 0.1667, 0.4425], ["Si", 0.3333, 0.5, 0.4425], ["Si", 0.5, 0.8333, 0.4425], ["Si", 0.5, 0.3333, 0.4425], ["Si", 0.6667, 0.6667, 0.4425], ["Si", 0.8333, 0.0, 0.4425], ["Si", 0.6667, 0.1667, 0.4425], ["Si", 0.8333, 0.5, 0.4425], ["Si", 0.0, 0.8333, 0.4425], ["Si", 0.0, 0.3333, 0.4425], ["C", 1.0, 0.5, 0.4286], ["C", 0.1667, 0.8333, 0.4286], ["C", 0.0, 0.0, 0.4286], ["C", 0.1667, 0.3333, 0.4286], ["C", 0.3333, 0.6667, 0.4286], ["C", 0.3333, 0.1667, 0.4286], ["C", 0.5, 0.5, 0.4286], ["C", 0.6667, 0.8333, 0.4286], ["C", 0.5, 1.0, 0.4286], ["C", 0.6667, 0.3333, 0.4286], ["C", 0.8333, 0.6667, 0.4286], ["C", 0.8333, 0.1667, 0.4286], ["Si", 1.0, 0.5, 0.3864], ["Si", 0.1667, 0.8333, 0.3864], ["Si", 0.0, 0.0, 0.3864], ["Si", 0.1667, 0.3333, 0.3864], ["Si", 0.3333, 0.6667, 0.3864], ["Si", 0.3333, 0.1667, 0.3864], ["Si", 0.5, 0.5, 0.3864], ["Si", 0.6667, 0.8333, 0.3864], ["Si", 0.5, 1.0, 0.3864], ["Si", 0.6667, 0.3333, 0.3864], ["Si", 0.8333, 0.6667, 0.3864], ["Si", 0.8333, 0.1667, 0.3864], ["C", 0.1667, 0.6667, 0.3724], ["C", 0.3333, 0.0, 0.3724], ["C", 0.1667, 0.1667, 0.3724], ["C", 0.3333, 0.5, 0.3724], ["C", 0.5, 0.8333, 0.3724], ["C", 0.5, 0.3333, 0.3724], ["C", 0.6667, 0.6667, 0.3724], ["C", 0.8333, 0.0, 0.3724], ["C", 0.6667, 0.1667, 0.3724], ["C", 0.8333, 0.5, 0.3724], ["C", 0.0, 0.8333, 0.3724], ["C", 0.0, 0.3333, 0.3724], ["H", 0.1667, 0.6667, 0.3485], ["H", 0.3333, 0.0, 0.3485], ["H", 0.1667, 0.1667, 0.3485], ["H", 0.3333, 0.5, 0.3485], ["H", 0.5, 0.8333, 0.3485], ["H", 0.5, 0.3333, 0.3485], ["H", 0.6667, 0.6667, 0.3485], ["H", 0.8333, 0.0, 0.3485], ["H", 0.6667, 0.1667, 0.3485], ["H", 0.8333, 0.5, 0.3485], ["H", 0.0, 0.8333, 0.3485], ["H", 0.0, 0.3333, 0.3485], ["Si", 0.0015, 0.5029, 0.9991], ["Si", 0.1694, 0.8341, 0.0004], ["Si", 0.007, 0.0029, 0.0004], ["Si", 0.167, 0.3359, 0.9999], ["Si", 0.3389, 0.669, 0.0003], ["Si", 0.3366, 0.1695, 0.0001], ["Si", 0.501, 0.4993, 0.0002], ["Si", 0.6717, 0.8366, 0.9999], ["Si", 0.5021, 0.0026, 0.0004], ["Si", 0.6711, 0.3361, 0.9999], ["Si", 0.8353, 0.6706, 0.0005], ["Si", 0.8379, 0.1665, 0.9971], ["C", 0.1702, 0.6675, 0.0135], ["C", 0.3348, 0.0018, 0.0137], ["C", 0.1714, 0.1712, 0.0141], ["C", 0.3353, 0.5016, 0.0139], ["C", 0.5039, 0.8366, 0.0137], ["C", 0.5034, 0.3347, 0.0139], ["C", 0.6671, 0.6676, 0.0138], ["C", 0.8376, 0.002, 0.0134], ["C", 0.6707, 0.1677, 0.0129], ["C", 0.8358, 0.5029, 0.0137], ["C", 0.0037, 0.8344, 0.0144], ["C", 0.0, 0.3351, 0.0129], ["Si", 0.167, 0.6664, 0.056], ["Si", 0.3334, 0.0004, 0.0562], ["Si", 0.1675, 0.1676, 0.0562], ["Si", 0.3335, 0.5002, 0.0562], ["Si", 0.5009, 0.8341, 0.0562], ["Si", 0.5005, 0.3336, 0.0562], ["Si", 0.6667, 0.6668, 0.0561], ["Si", 0.8339, 0.0007, 0.0557], ["Si", 0.6678, 0.1668, 0.0556], ["Si", 0.8337, 0.5004, 0.056], ["Si", 0.0007, 0.8335, 0.0563], ["Si", 0.9995, 0.3334, 0.0556], ["C", 0.1667, 0.5, 0.07], ["C", 0.3333, 0.8333, 0.07], ["C", 0.1667, 1.0, 0.07], ["C", 0.3333, 0.3333, 0.07], ["C", 0.5, 0.6667, 0.07], ["C", 0.5, 0.1667, 0.07], ["C", 0.6667, 0.5, 0.07], ["C", 0.8333, 0.8333, 0.07], ["C", 0.6667, 1.0, 0.07], ["C", 0.8333, 0.3333, 0.07], ["C", 0.0, 0.6667, 0.07], ["C", 0.0, 0.1667, 0.07], ["Si", 0.1667, 0.5, 0.1123], ["Si", 0.3333, 0.8333, 0.1123], ["Si", 0.1667, 1.0, 0.1123], ["Si", 0.3333, 0.3333, 0.1123], ["Si", 0.5, 0.6667, 0.1123], ["Si", 0.5, 0.1667, 0.1123], ["Si", 0.6667, 0.5, 0.1123], ["Si", 0.8333, 0.8333, 0.1123], ["Si", 0.6667, 1.0, 0.1123], ["Si", 0.8333, 0.3333, 0.1123], ["Si", 0.0, 0.6667, 0.1123], ["Si", 0.0, 0.1667, 0.1123], ["C", 0.1667, 0.6667, 0.1263], ["C", 0.3333, 0.0, 0.1263], ["C", 0.1667, 0.1667, 0.1263], ["C", 0.3333, 0.5, 0.1263], ["C", 0.5, 0.8333, 0.1263], ["C", 0.5, 0.3333, 0.1263], ["C", 0.6667, 0.6667, 0.1263], ["C", 0.8333, 0.0, 0.1263], ["C", 0.6667, 0.1667, 0.1263], ["C", 0.8333, 0.5, 0.1263], ["C", 0.0, 0.8333, 0.1263], ["C", 0.0, 0.3333, 0.1263], ["Si", 0.1667, 0.6667, 0.1684], ["Si", 0.3333, 0.0, 0.1684], ["Si", 0.1667, 0.1667, 0.1684], ["Si", 0.3333, 0.5, 0.1684], ["Si", 0.5, 0.8333, 0.1684], ["Si", 0.5, 0.3333, 0.1684], ["Si", 0.6667, 0.6667, 0.1684], ["Si", 0.8333, 0.0, 0.1684], ["Si", 0.6667, 0.1667, 0.1684], ["Si", 0.8333, 0.5, 0.1684], ["Si", 0.0, 0.8333, 0.1684], ["Si", 0.0, 0.3333, 0.1684], ["C", 1.0, 0.5, 0.1823], ["C", 0.1667, 0.8333, 0.1823], ["C", 0.0, 0.0, 0.1823], ["C", 0.1667, 0.3333, 0.1823], ["C", 0.3333, 0.6667, 0.1823], ["C", 0.3333, 0.1667, 0.1823], ["C", 0.5, 0.5, 0.1823], ["C", 0.6667, 0.8333, 0.1823], ["C", 0.5, 1.0, 0.1823], ["C", 0.6667, 0.3333, 0.1823], ["C", 0.8333, 0.6667, 0.1823], ["C", 0.8333, 0.1667, 0.1823], ["Si", 1.0, 0.5, 0.2245], ["Si", 0.1667, 0.8333, 0.2245], ["Si", 0.0, 0.0, 0.2245], ["Si", 0.1667, 0.3333, 0.2245], ["Si", 0.3333, 0.6667, 0.2245], ["Si", 0.3333, 0.1667, 0.2245], ["Si", 0.5, 0.5, 0.2245], ["Si", 0.6667, 0.8333, 0.2245], ["Si", 0.5, 1.0, 0.2245], ["Si", 0.6667, 0.3333, 0.2245], ["Si", 0.8333, 0.6667, 0.2245], ["Si", 0.8333, 0.1667, 0.2245], ["C", 0.1667, 0.6667, 0.2386], ["C", 0.3333, 0.0, 0.2386], ["C", 0.1667, 0.1667, 0.2386], ["C", 0.3333, 0.5, 0.2386], ["C", 0.5, 0.8333, 0.2386], ["C", 0.5, 0.3333, 0.2386], ["C", 0.6667, 0.6667, 0.2386], ["C", 0.8333, 0.0, 0.2386], ["C", 0.6667, 0.1667, 0.2386], ["C", 0.8333, 0.5, 0.2386], ["C", 0.0, 0.8333, 0.2386], ["C", 0.0, 0.3333, 0.2386], ["H", 0.1667, 0.6667, 0.2624], ["H", 0.3333, 0.0, 0.2624], ["H", 0.1667, 0.1667, 0.2624], ["H", 0.3333, 0.5, 0.2624], ["H", 0.5, 0.8333, 0.2624], ["H", 0.5, 0.3333, 0.2624], ["H", 0.6667, 0.6667, 0.2624], ["H", 0.8333, 0.0, 0.2624], ["H", 0.6667, 0.1667, 0.2624], ["H", 0.8333, 0.5, 0.2624], ["H", 0.0, 0.8333, 0.2624], ["H", 0.0, 0.3333, 0.2624], ["O", 0.1159, 0.5725, 0.7059], ["O", 0.794, 0.6565, 0.8508], ["Hf", 0.1269, 0.0724, 0.8119], ["Hf", 0.2804, 0.9896, 0.6751], ["O", 0.4679, 0.2239, 0.7649], ["Hf", 0.3711, 0.8088, 0.8129], ["O", 0.1683, 0.3387, 0.9633], ["O", 0.6825, 0.698, 0.907], ["O", 0.9497, 0.5204, 0.822], ["O", 0.2406, 0.7983, 0.8439], ["O", 0.1774, 0.2843, 0.8155], ["O", 0.1823, 0.0367, 0.7054], ["O", 0.3321, 0.1411, 0.8282], ["O", 0.8159, 0.1666, 0.6475], ["La", 0.996, 0.6633, 0.7831], ["O", 0.6696, 0.331, 0.9632], ["O", 0.4889, 0.9991, 0.6472], ["O", 0.042, 0.4215, 0.7722], ["O", 0.6476, 0.8264, 0.6478], ["O", 0.0423, 0.9423, 0.8462], ["La", 0.3938, 0.3337, 0.6872], ["Hf", 0.3344, 0.8225, 0.9349], ["O", 0.0251, 0.8413, 0.9074], ["Hf", 0.8632, 0.3096, 0.749], ["Hf", 0.2923, 0.305, 0.9349], ["O", 0.4791, 0.7969, 0.9087], ["O", 0.2224, 0.39, 0.7043], ["O", 0.3658, 0.4928, 0.9125], ["Hf", 0.5396, 0.2028, 0.8083], ["O", 0.5334, 0.8573, 0.8445], ["La", 0.886, 0.9544, 0.9255], ["O", 0.0222, 0.005, 0.9648], ["O", 0.5015, 0.5089, 0.6482], ["O", 0.4867, 0.0018, 0.9629], ["O", 0.8156, 0.6665, 0.6488], ["La", 0.2616, 0.5547, 0.7486], ["La", 0.3352, 0.9997, 0.748], ["O", 0.2475, 0.753, 0.7724], ["O", 0.7967, 0.7119, 0.7768], ["O", 0.485, 0.6716, 0.698], ["La", 0.932, 0.0919, 0.6851], ["O", 0.0532, 0.429, 0.8705], ["Hf", 0.9842, 0.6795, 0.9363], ["Hf", 0.5961, 0.0159, 0.878], ["O", 0.4674, 0.999, 0.792], ["O", 0.6423, 0.5119, 0.7025], ["Hf", 0.4872, 0.8391, 0.6786], ["O", 0.3329, 0.6732, 0.6472], ["Hf", 0.6707, 0.6827, 0.6784], ["O", 0.9005, 0.1476, 0.7376], ["O", 0.8621, 0.5212, 0.907], ["O", 0.7835, 0.019, 0.8795], ["La", 0.9315, 0.3419, 0.922], ["La", 0.2358, 0.0474, 0.881], ["Hf", 0.5312, 0.6665, 0.9354], ["O", 0.6712, 0.8309, 0.963], ["La", 0.3034, 0.5976, 0.8727], ["O", 0.1671, 0.6817, 0.9111], ["Hf", 0.6577, 0.1835, 0.6764], ["O", 0.1122, 0.9577, 0.7752], ["O", 0.8414, 0.6817, 0.964], ["O", 0.4904, 0.4937, 0.9632], ["O", 0.8183, 0.8398, 0.7036], ["O", 0.3335, 0.6021, 0.8117], ["O", 0.3281, 0.1614, 0.6465], ["O", 0.1595, 0.3303, 0.6472], ["O", 0.3498, 0.1786, 0.9629], ["O", 0.4764, 0.1586, 0.6959], ["Hf", 0.3859, 0.4379, 0.8125], ["O", 0.3583, 0.6826, 0.9631], ["O", 0.8663, 0.5127, 0.7434], ["O", 0.7394, 0.2628, 0.7849], ["O", 0.5651, 0.4086, 0.8116], ["O", 0.4185, 0.4852, 0.7682], ["O", 0.0147, 0.4963, 0.6482], ["O", 0.138, 0.1671, 0.908], ["O", 0.8148, 0.3145, 0.7031], ["O", 0.339, 0.8657, 0.7002], ["O", 0.174, 0.8237, 0.9631], ["La", 0.0044, 0.6594, 0.8642], ["La", 0.6221, 0.4829, 0.8791], ["O", 0.4518, 0.5147, 0.8536], ["O", 0.6575, 0.0084, 0.6951], ["O", 0.1562, 0.8277, 0.6471], ["La", 0.8877, 0.9316, 0.755], ["Hf", 0.5308, 0.1815, 0.9357], ["Hf", 0.1857, 0.5027, 0.6731], ["O", 0.9136, 0.0288, 0.8044], ["O", 0.6842, 0.1912, 0.9087], ["O", 0.671, 0.3362, 0.6475], ["O", 0.4059, 0.9955, 0.9055], ["La", 0.9537, 0.3135, 0.824], ["O", 0.9985, 0.5146, 0.9623], ["O", 0.618, 0.1621, 0.8472], ["O", 0.8456, 0.1647, 0.9607], ["La", 0.6291, 0.479, 0.7581], ["La", 0.774, 0.8504, 0.8414], ["La", 0.9042, 0.5615, 0.6903], ["O", 0.442, 0.2686, 0.9086], ["O", 0.9991, 0.0046, 0.647]]}, "structure_after_r2scan": {"lattice_angstrom": [[9.228, 5.328, 0.0], [-9.228, 5.328, 0.0], [0.0, 0.0, 44.856]], "sites_fractional": [["Si", 0.0003, 0.4963, 0.6114], ["Si", 0.1597, 0.8283, 0.6108], ["Si", 0.9977, 0.9979, 0.6116], ["Si", 0.1611, 0.3277, 0.6105], ["Si", 0.3307, 0.6662, 0.6095], ["Si", 0.3286, 0.1634, 0.6106], ["Si", 0.4975, 0.5001, 0.6114], ["Si", 0.6628, 0.8321, 0.6109], ["Si", 0.4945, 0.9983, 0.6098], ["Si", 0.6649, 0.3338, 0.6116], ["Si", 0.8297, 0.666, 0.6121], ["Si", 0.8267, 0.1643, 0.6108], ["C", 0.1637, 0.6642, 0.5967], ["C", 0.3281, 0.9966, 0.5968], ["C", 0.164, 0.1644, 0.5967], ["C", 0.3298, 0.4979, 0.5973], ["C", 0.4974, 0.8328, 0.5967], ["C", 0.4974, 0.3326, 0.5978], ["C", 0.6641, 0.6659, 0.5972], ["C", 0.83, 0.9985, 0.5975], ["C", 0.6616, 0.1658, 0.5968], ["C", 0.8333, 0.5, 0.5984], ["C", 0.9954, 0.8304, 0.5972], ["C", 0.9956, 0.3294, 0.5969], ["Si", 0.1658, 0.666, 0.5547], ["Si", 0.3322, 0.9994, 0.5548], ["Si", 0.1661, 0.1662, 0.5548], ["Si", 0.3327, 0.4994, 0.5549], ["Si", 0.4997, 0.8333, 0.5546], ["Si", 0.4996, 0.3332, 0.5552], ["Si", 0.6666, 0.6667, 0.5551], ["Si", 0.8328, 0.9996, 0.5552], ["Si", 0.6657, 0.1666, 0.5548], ["Si", 0.8337, 0.5002, 0.5555], ["Si", 0.9989, 0.8326, 0.5551], ["Si", 0.9991, 0.3325, 0.5549], ["C", 0.1667, 0.5, 0.5409], ["C", 0.3333, 0.8333, 0.5409], ["C", 0.1667, 1.0, 0.5409], ["C", 0.3333, 0.3333, 0.5409], ["C", 0.5, 0.6667, 0.5409], ["C", 0.5, 0.1667, 0.5409], ["C", 0.6667, 0.5, 0.5409], ["C", 0.8333, 0.8333, 0.5409], ["C", 0.6667, 1.0, 0.5409], ["C", 0.8333, 0.3333, 0.5409], ["C", 0.0, 0.6667, 0.5409], ["C", 0.0, 0.1667, 0.5409], ["Si", 0.1667, 0.5, 0.4987], ["Si", 0.3333, 0.8333, 0.4987], ["Si", 0.1667, 1.0, 0.4987], ["Si", 0.3333, 0.3333, 0.4987], ["Si", 0.5, 0.6667, 0.4987], ["Si", 0.5, 0.1667, 0.4987], ["Si", 0.6667, 0.5, 0.4987], ["Si", 0.8333, 0.8333, 0.4987], ["Si", 0.6667, 1.0, 0.4987], ["Si", 0.8333, 0.3333, 0.4987], ["Si", 0.0, 0.6667, 0.4987], ["Si", 0.0, 0.1667, 0.4987], ["C", 0.1667, 0.6667, 0.4846], ["C", 0.3333, 0.0, 0.4846], ["C", 0.1667, 0.1667, 0.4846], ["C", 0.3333, 0.5, 0.4846], ["C", 0.5, 0.8333, 0.4846], ["C", 0.5, 0.3333, 0.4846], ["C", 0.6667, 0.6667, 0.4846], ["C", 0.8333, 0.0, 0.4846], ["C", 0.6667, 0.1667, 0.4846], ["C", 0.8333, 0.5, 0.4846], ["C", 0.0, 0.8333, 0.4846], ["C", 0.0, 0.3333, 0.4846], ["Si", 0.1667, 0.6667, 0.4425], ["Si", 0.3333, 0.0, 0.4425], ["Si", 0.1667, 0.1667, 0.4425], ["Si", 0.3333, 0.5, 0.4425], ["Si", 0.5, 0.8333, 0.4425], ["Si", 0.5, 0.3333, 0.4425], ["Si", 0.6667, 0.6667, 0.4425], ["Si", 0.8333, 0.0, 0.4425], ["Si", 0.6667, 0.1667, 0.4425], ["Si", 0.8333, 0.5, 0.4425], ["Si", 0.0, 0.8333, 0.4425], ["Si", 0.0, 0.3333, 0.4425], ["C", 1.0, 0.5, 0.4286], ["C", 0.1667, 0.8333, 0.4286], ["C", 0.0, 0.0, 0.4286], ["C", 0.1667, 0.3333, 0.4286], ["C", 0.3333, 0.6667, 0.4286], ["C", 0.3333, 0.1667, 0.4286], ["C", 0.5, 0.5, 0.4286], ["C", 0.6667, 0.8333, 0.4286], ["C", 0.5, 1.0, 0.4286], ["C", 0.6667, 0.3333, 0.4286], ["C", 0.8333, 0.6667, 0.4286], ["C", 0.8333, 0.1667, 0.4286], ["Si", 1.0, 0.5, 0.3864], ["Si", 0.1667, 0.8333, 0.3864], ["Si", 0.0, 0.0, 0.3864], ["Si", 0.1667, 0.3333, 0.3864], ["Si", 0.3333, 0.6667, 0.3864], ["Si", 0.3333, 0.1667, 0.3864], ["Si", 0.5, 0.5, 0.3864], ["Si", 0.6667, 0.8333, 0.3864], ["Si", 0.5, 1.0, 0.3864], ["Si", 0.6667, 0.3333, 0.3864], ["Si", 0.8333, 0.6667, 0.3864], ["Si", 0.8333, 0.1667, 0.3864], ["C", 0.1667, 0.6667, 0.3724], ["C", 0.3333, 0.0, 0.3724], ["C", 0.1667, 0.1667, 0.3724], ["C", 0.3333, 0.5, 0.3724], ["C", 0.5, 0.8333, 0.3724], ["C", 0.5, 0.3333, 0.3724], ["C", 0.6667, 0.6667, 0.3724], ["C", 0.8333, 0.0, 0.3724], ["C", 0.6667, 0.1667, 0.3724], ["C", 0.8333, 0.5, 0.3724], ["C", 0.0, 0.8333, 0.3724], ["C", 0.0, 0.3333, 0.3724], ["H", 0.1667, 0.6667, 0.3485], ["H", 0.3333, 0.0, 0.3485], ["H", 0.1667, 0.1667, 0.3485], ["H", 0.3333, 0.5, 0.3485], ["H", 0.5, 0.8333, 0.3485], ["H", 0.5, 0.3333, 0.3485], ["H", 0.6667, 0.6667, 0.3485], ["H", 0.8333, 0.0, 0.3485], ["H", 0.6667, 0.1667, 0.3485], ["H", 0.8333, 0.5, 0.3485], ["H", 0.0, 0.8333, 0.3485], ["H", 0.0, 0.3333, 0.3485], ["Si", 0.0015, 0.5017, 0.9992], ["Si", 0.1696, 0.8332, 0.0003], ["Si", 0.0065, 0.0021, 0.0005], ["Si", 0.167, 0.3351, 0.0002], ["Si", 0.3389, 0.6687, 0.0004], ["Si", 0.3367, 0.1685, 0.0004], ["Si", 0.5012, 0.4987, 0.0006], ["Si", 0.6722, 0.8362, 0.0002], ["Si", 0.5019, 0.0015, 0.0005], ["Si", 0.6708, 0.3351, 0.0001], ["Si", 0.8362, 0.6699, 0.0004], ["Si", 0.8383, 0.1662, 0.9974], ["C", 0.1702, 0.6667, 0.0135], ["C", 0.3348, 0.0008, 0.0139], ["C", 0.1713, 0.1703, 0.0142], ["C", 0.3354, 0.5013, 0.014], ["C", 0.5042, 0.8362, 0.0139], ["C", 0.5035, 0.3341, 0.0142], ["C", 0.668, 0.6671, 0.0138], ["C", 0.8377, 0.0016, 0.0136], ["C", 0.6705, 0.167, 0.013], ["C", 0.8358, 0.5021, 0.0137], ["C", 0.0041, 0.834, 0.0144], ["C", 0.0004, 0.3347, 0.0132], ["Si", 0.167, 0.6662, 0.0559], ["Si", 0.3331, 0.0001, 0.0561], ["Si", 0.1675, 0.1674, 0.0561], ["Si", 0.3334, 0.5001, 0.0561], ["Si", 0.5009, 0.834, 0.0561], ["Si", 0.5005, 0.3335, 0.0562], ["Si", 0.6669, 0.6666, 0.056], ["Si", 0.8339, 0.0005, 0.0557], ["Si", 0.6677, 0.1665, 0.0556], ["Si", 0.8337, 0.5002, 0.0559], ["Si", 0.0008, 0.8333, 0.0562], ["Si", 0.9995, 0.3333, 0.0556], ["C", 0.1667, 0.5, 0.07], ["C", 0.3333, 0.8333, 0.07], ["C", 0.1667, 1.0, 0.07], ["C", 0.3333, 0.3333, 0.07], ["C", 0.5, 0.6667, 0.07], ["C", 0.5, 0.1667, 0.07], ["C", 0.6667, 0.5, 0.07], ["C", 0.8333, 0.8333, 0.07], ["C", 0.6667, 1.0, 0.07], ["C", 0.8333, 0.3333, 0.07], ["C", 0.0, 0.6667, 0.07], ["C", 0.0, 0.1667, 0.07], ["Si", 0.1667, 0.5, 0.1123], ["Si", 0.3333, 0.8333, 0.1123], ["Si", 0.1667, 1.0, 0.1123], ["Si", 0.3333, 0.3333, 0.1123], ["Si", 0.5, 0.6667, 0.1123], ["Si", 0.5, 0.1667, 0.1123], ["Si", 0.6667, 0.5, 0.1123], ["Si", 0.8333, 0.8333, 0.1123], ["Si", 0.6667, 1.0, 0.1123], ["Si", 0.8333, 0.3333, 0.1123], ["Si", 0.0, 0.6667, 0.1123], ["Si", 0.0, 0.1667, 0.1123], ["C", 0.1667, 0.6667, 0.1263], ["C", 0.3333, 0.0, 0.1263], ["C", 0.1667, 0.1667, 0.1263], ["C", 0.3333, 0.5, 0.1263], ["C", 0.5, 0.8333, 0.1263], ["C", 0.5, 0.3333, 0.1263], ["C", 0.6667, 0.6667, 0.1263], ["C", 0.8333, 0.0, 0.1263], ["C", 0.6667, 0.1667, 0.1263], ["C", 0.8333, 0.5, 0.1263], ["C", 0.0, 0.8333, 0.1263], ["C", 0.0, 0.3333, 0.1263], ["Si", 0.1667, 0.6667, 0.1684], ["Si", 0.3333, 0.0, 0.1684], ["Si", 0.1667, 0.1667, 0.1684], ["Si", 0.3333, 0.5, 0.1684], ["Si", 0.5, 0.8333, 0.1684], ["Si", 0.5, 0.3333, 0.1684], ["Si", 0.6667, 0.6667, 0.1684], ["Si", 0.8333, 0.0, 0.1684], ["Si", 0.6667, 0.1667, 0.1684], ["Si", 0.8333, 0.5, 0.1684], ["Si", 0.0, 0.8333, 0.1684], ["Si", 0.0, 0.3333, 0.1684], ["C", 1.0, 0.5, 0.1823], ["C", 0.1667, 0.8333, 0.1823], ["C", 0.0, 0.0, 0.1823], ["C", 0.1667, 0.3333, 0.1823], ["C", 0.3333, 0.6667, 0.1823], ["C", 0.3333, 0.1667, 0.1823], ["C", 0.5, 0.5, 0.1823], ["C", 0.6667, 0.8333, 0.1823], ["C", 0.5, 1.0, 0.1823], ["C", 0.6667, 0.3333, 0.1823], ["C", 0.8333, 0.6667, 0.1823], ["C", 0.8333, 0.1667, 0.1823], ["Si", 1.0, 0.5, 0.2245], ["Si", 0.1667, 0.8333, 0.2245], ["Si", 0.0, 0.0, 0.2245], ["Si", 0.1667, 0.3333, 0.2245], ["Si", 0.3333, 0.6667, 0.2245], ["Si", 0.3333, 0.1667, 0.2245], ["Si", 0.5, 0.5, 0.2245], ["Si", 0.6667, 0.8333, 0.2245], ["Si", 0.5, 1.0, 0.2245], ["Si", 0.6667, 0.3333, 0.2245], ["Si", 0.8333, 0.6667, 0.2245], ["Si", 0.8333, 0.1667, 0.2245], ["C", 0.1667, 0.6667, 0.2386], ["C", 0.3333, 0.0, 0.2386], ["C", 0.1667, 0.1667, 0.2386], ["C", 0.3333, 0.5, 0.2386], ["C", 0.5, 0.8333, 0.2386], ["C", 0.5, 0.3333, 0.2386], ["C", 0.6667, 0.6667, 0.2386], ["C", 0.8333, 0.0, 0.2386], ["C", 0.6667, 0.1667, 0.2386], ["C", 0.8333, 0.5, 0.2386], ["C", 0.0, 0.8333, 0.2386], ["C", 0.0, 0.3333, 0.2386], ["H", 0.1667, 0.6667, 0.2624], ["H", 0.3333, 0.0, 0.2624], ["H", 0.1667, 0.1667, 0.2624], ["H", 0.3333, 0.5, 0.2624], ["H", 0.5, 0.8333, 0.2624], ["H", 0.5, 0.3333, 0.2624], ["H", 0.6667, 0.6667, 0.2624], ["H", 0.8333, 0.0, 0.2624], ["H", 0.6667, 0.1667, 0.2624], ["H", 0.8333, 0.5, 0.2624], ["H", 0.0, 0.8333, 0.2624], ["H", 0.0, 0.3333, 0.2624], ["O", 0.1128, 0.5552, 0.7063], ["O", 0.8007, 0.6615, 0.8519], ["Hf", 0.1391, 0.0707, 0.8115], ["Hf", 0.2676, 0.9796, 0.6765], ["O", 0.5276, 0.2285, 0.7621], ["Hf", 0.3877, 0.7953, 0.8112], ["O", 0.1693, 0.3379, 0.9637], ["O", 0.6854, 0.6942, 0.9092], ["O", 0.9522, 0.5157, 0.8212], ["O", 0.2433, 0.7609, 0.8405], ["O", 0.1757, 0.2781, 0.817], ["O", 0.165, 0.0077, 0.709], ["O", 0.3541, 0.1767, 0.8255], ["O", 0.8098, 0.1626, 0.6472], ["La", 0.0196, 0.6525, 0.7809], ["O", 0.6681, 0.3284, 0.9635], ["O", 0.4879, 0.9942, 0.6472], ["O", 0.0492, 0.4161, 0.7716], ["O", 0.648, 0.8251, 0.6479], ["O", 0.0632, 0.9385, 0.8454], ["La", 0.4046, 0.3348, 0.6864], ["Hf", 0.3354, 0.8211, 0.9342], ["O", 0.0314, 0.8429, 0.9077], ["Hf", 0.8677, 0.2966, 0.7492], ["Hf", 0.2972, 0.3069, 0.936], ["O", 0.4845, 0.7988, 0.9086], ["O", 0.229, 0.3813, 0.7037], ["O", 0.366, 0.4932, 0.9135], ["Hf", 0.569, 0.2073, 0.8072], ["O", 0.5476, 0.8557, 0.8442], ["La", 0.8847, 0.9468, 0.9257], ["O", 0.0208, 0.0044, 0.965], ["O", 0.5015, 0.508, 0.648], ["O", 0.4866, 0.9994, 0.9631], ["O", 0.8167, 0.6629, 0.649], ["La", 0.2732, 0.5338, 0.7488], ["La", 0.3596, 0.0006, 0.748], ["O", 0.2766, 0.7461, 0.77], ["O", 0.8328, 0.7184, 0.7735], ["O", 0.4808, 0.6642, 0.6977], ["La", 0.9244, 0.0911, 0.6837], ["O", 0.0591, 0.4245, 0.8712], ["Hf", 0.9875, 0.677, 0.936], ["Hf", 0.6079, 0.0139, 0.8776], ["O", 0.4626, 0.9963, 0.7957], ["O", 0.6494, 0.5126, 0.7021], ["Hf", 0.4826, 0.8325, 0.6782], ["O", 0.3327, 0.6709, 0.6469], ["Hf", 0.674, 0.6832, 0.6779], ["O", 0.9157, 0.1439, 0.7363], ["O", 0.866, 0.5187, 0.9066], ["O", 0.7957, 0.0196, 0.8786], ["La", 0.9387, 0.3399, 0.922], ["La", 0.2397, 0.0568, 0.8825], ["Hf", 0.5299, 0.666, 0.9361], ["O", 0.6724, 0.8302, 0.9634], ["La", 0.3092, 0.587, 0.8713], ["O", 0.1682, 0.6773, 0.9111], ["Hf", 0.6497, 0.1737, 0.6763], ["O", 0.1488, 0.9635, 0.7758], ["O", 0.846, 0.6806, 0.9639], ["O", 0.49, 0.4929, 0.9638], ["O", 0.8181, 0.8392, 0.703], ["O", 0.3692, 0.5958, 0.8099], ["O", 0.324, 0.1541, 0.6473], ["O", 0.1563, 0.3256, 0.6472], ["O", 0.3507, 0.1773, 0.9633], ["O", 0.4675, 0.1486, 0.6963], ["Hf", 0.3954, 0.4087, 0.8137], ["O", 0.359, 0.6829, 0.9633], ["O", 0.8664, 0.4938, 0.744], ["O", 0.7629, 0.2356, 0.788], ["O", 0.5923, 0.4127, 0.8101], ["O", 0.4091, 0.4395, 0.7676], ["O", 0.019, 0.4937, 0.6482], ["O", 0.1411, 0.1692, 0.9091], ["O", 0.8097, 0.2983, 0.7031], ["O", 0.3339, 0.8579, 0.6997], ["O", 0.1754, 0.8216, 0.9631], ["La", 0.012, 0.6585, 0.8634], ["La", 0.6328, 0.4853, 0.8813], ["O", 0.4479, 0.4859, 0.8551], ["O", 0.6503, 0.0012, 0.6958], ["O", 0.1542, 0.8228, 0.6472], ["La", 0.9359, 0.9373, 0.7502], ["Hf", 0.5344, 0.1775, 0.9358], ["Hf", 0.1919, 0.4993, 0.6732], ["O", 0.9302, 0.0208, 0.8021], ["O", 0.6884, 0.1836, 0.9096], ["O", 0.6689, 0.3332, 0.6483], ["O", 0.4049, 0.9948, 0.9053], ["La", 0.962, 0.3061, 0.8243], ["O", 0.9989, 0.5123, 0.9624], ["O", 0.6356, 0.1634, 0.8475], ["O", 0.8477, 0.1654, 0.9611], ["La", 0.6447, 0.4884, 0.7577], ["La", 0.786, 0.8522, 0.8387], ["La", 0.8994, 0.5435, 0.6892], ["O", 0.4475, 0.271, 0.9097], ["O", 0.0002, 0.9998, 0.6474]]}, "definitions": "The barrier for holes is the channel's valence edge less the insulator's, and that for electrons is the insulator's conduction edge less the channel's. By our own rule, the glass's valence edge passes over one filled level for every 20 anions, which in oxides usually puts it 0.2 to 0.7 eV under the highest, and with nitrogen can put it further. Its conduction edge passes over up to as many empty levels that are spread over fewer than ten atoms.", "run_times": ["r²SCAN and HSE06 on the channel's crystal (8 atoms): 8 s on 16 vCPUs (Intel Xeon).", "melt, quench and vibrations of the glass with PET-MAD, 6 runs (99 atoms): 818 to 2,254 s each on 4 vCPUs (AMD EPYC, Intel Xeon).", "r²SCAN relaxation of the glass in the DFT code, 6 runs (99 atoms): 129 to 934 s each on 16 vCPUs (AMD EPYC, Intel Xeon).", "levels of the glass in the DFT code, once with HSE06 and twice with dielectric-dependent PBE0, 6 runs (99 atoms): 466 to 1,230 s each on 16 vCPUs (AMD EPYC, Intel Xeon).", "melt and quench of the insulator on the channel with PET-MAD, 10 runs (268 atoms): 567 to 1,858 s each on 16 vCPUs (AMD EPYC, Intel Xeon).", "r²SCAN relaxation of the stack in the DFT code, 10 runs (364 atoms): 276 to 1,226 s each on 16 vCPUs (AMD EPYC, Intel Xeon)."]}